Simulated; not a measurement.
{"formula": "Mn2Mo3O8", "space_group": "P6_3mc", "property": "spontaneous polarisation and its reversal", "method": {"name": "r²SCAN+U (U = 1.7 eV on Mn and 2.7 eV on Mo), with a search for a non-polar structure from which the Berry phase could be followed, at 0 K", "program": "The DFT code, with our own scripts for that search", "known_error": "In our tests on eight crystals a second program repeated the reference's energy within about 4 meV per atom, but those references all had sound paths to their crystals, and lay less than 200 meV per atom above them."}, "notes": ["The reference was relaxed with its symmetry held, and is given with its own axes, origin and order of sites.", "The search went on to far references, which take a large shear, or a shift of over 1.2 Å for some atom or 0.56 Å as a root mean square.", "Of six far references that were found, DFT was given only the two that a learned potential, PET-OMat, chose after relaxing each itself. No value here is the potential's.", "The remaining notes are on the crystal's structure and ground state.", "In our tests on oxides, the gap in r²SCAN with a U missed measured ones by 0.5 eV on average, and was about as often too wide as too narrow.", "r²SCAN+U can choose the wrong magnetic order, or give one to a crystal that really has none.", "A U works against bonds between atoms of Mo or W, and favours moments in their place: in our tests with r²SCAN, it removed the pairs of MoO₂'s measured structure, and took the real La₂Mo₂O₇ from 9 to 67 meV per atom above the hull. This crystal has such bonds, so its energy above the hull is probably too high."], "caution": "Some of these results are doubtful; see the notes after them.", "structure": {"cell": {"a": 5.799, "c": 10.303}, "sites": [["Mn", "2b", "1/3", "2/3", 0], ["Mn", "2b", "1/3", "2/3", 0.4381], ["Mo", "6c", 0.1453, 0.8547, 0.7021], ["O", "2a", 0, 0, 0.0637], ["O", "2b", "1/3", "2/3", 0.8031], ["O", "6c", 0.1644, 0.8356, 0.3159], ["O", "6c", 0.4876, 0.5124, 0.5929]], "relaxed_in": "r²SCAN+U (U = 1.7 eV on Mn and 2.7 eV on Mo)", "starting_structure": "a measured one from the Crystallography Open Database"}, "values": {"spontaneous_polarisation_μC_per_cm2": null, "switching_barrier_upper_bound_meV_per_atom": null, "polar_well_depth_upper_bound_meV_per_atom": null, "ideal_switching_field_upper_bound_MV_per_cm": null, "reference_energy_above_the_crystal_meV_per_atom": 257, "reference_structure": {"space_group": "C2/c", "cell": {"a": 6.112, "b": 11.072, "c": 10.102, "beta": 93.46}, "sites": [["Mn", "8f", 0.0849, 0.1332, 0.0308], ["Mo", "4e", 0, 0.7024, 0.25], ["Mo", "8f", 0.2157, 0.4309, 0.2397], ["O", "8f", 0.1298, 0.4389, 0.8601], ["O", "8f", 0.1452, 0.1767, 0.6295], ["O", "8f", 0.1534, 0.0205, 0.383], ["O", "8f", 0.2252, 0.2759, 0.1401]]}}, "ground_state": {"method": "r²SCAN+U", "program": "dft", "energy_above_hull_meV_per_atom": 72, "magnetic_order": "antiferromagnetic"}, "notes_on_the_results": {"notes": ["No polarisation or barrier is given. The reference is a non-polar structure halfway to the reversed crystal, but its moments aren't the crystal's. Each atom is taken straight to a nearby place of its kind in the reversed copy, so routes on which a group turns far, and most on which layers slide, aren't tried.", "With no path to it, a reference this high says little of how firmly the crystal is polar, and no depth is given for the polar well.", "A far one, in space group P-1, lies 101 meV per atom above the crystal. It gives no polarisation, since its moments aren't the crystal's.", "The remaining notes are on the crystal's structure and ground state.", "Started from a learned potential's guess instead, DFT relaxes the crystal into another form, with space group P6_3mc and 12.45 Å³ per atom, which is 16 meV per atom lower, and which the energy above the hull doesn't count."]}, "run_times": {"this_property": ["r²SCAN+U relaxation, 6 runs (26 atoms, spin-polarised): from 17 s (30 k-points, 2 steps) to 85 s (32 k-points, 17 steps) on 16 vCPUs, summing to 5.4 min.", "r²SCAN+U single point, 3 runs (26 atoms, spin-polarised): from 29 s (147 k-points) to 46 s (144 k-points) on 16 vCPUs (AMD EPYC), summing to 1.9 min.", "r²SCAN+U single point with band energies, 5 runs (26 atoms, spin-polarised): from 52 s (120 k-points, bands at 20 k-points) to 1.7 min (144 k-points, bands at 246 k-points) on 16 vCPUs (AMD EPYC), summing to 5.8 min.", "The learned potential PET-OMat, screening of polarisation-switching paths (26 atoms, 6 paths): 32 s on 4 vCPUs (AMD EPYC).", "Together these used 3.5 vCPU-hours."]}}